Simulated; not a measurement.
{"formula": "Si", "space_group": "Ia-3", "property": "plasma frequency and Fermi velocity", "method": {"name": "r²SCAN", "program": "The DFT code and BoltzTraP2 26.3.1", "known_error": "In our tests on 28 metals, its plasma frequencies missed the measured ones by 13% in the median and were mostly too high, most of all in the magnets Fe and FeSn, at 1.7 and 2.6 times the measured."}, "notes": ["BoltzTraP2 interpolated the bands from 3907 irreducible k-points. The sums over the Fermi surface are at 300 K, without spin–orbit coupling. The plasma frequency is Drude's, unscreened. All electrons are taken to have one mean free path λ, which isn't calculated. Correlations that make electrons heavier are left out."], "caution": "Some of these results are doubtful; see the notes after them.", "structure": {"cell": {"a": 6.647}, "sites": [["Si", "16c", 0.1007, 0.1007, 0.1007]], "relaxed_in": "r²SCAN", "starting_structure": "a calculated one from the Materials Project"}, "values": {"plasma_frequency_eV": 0.61, "rms_fermi_velocity_1e5_m_per_s": 2.53, "resistivity_times_mean_free_path_1e-16_ohm_m2": 361}, "ground_state": {"method": "r²SCAN", "program": "dft", "energy_above_hull_meV_per_atom": 186, "magnetic_order": "none"}, "notes_on_the_results": {"notes": ["In this method it has few carriers, whose number rests on a slight overlap of the bands, so these figures are only rough.", "The remaining notes are on the crystal's structure and ground state.", "Another structure of this formula, a measured one (COD 4104917) in space group Fd-3m, lies 186 meV per atom below the crystal.", "The ground state's bands, in r²SCAN, touch or overlap only slightly, and that functional can close a real gap."]}, "run_times": {"this_property": ["r²SCAN single point with band energies, 2 runs (8 atoms, 7×7×7 k-mesh): 8 s (bands at 35 k-points) and 10 s (bands at 83 k-points) on 4 vCPUs (AMD EPYC).", "r²SCAN single point with band energies, 10 runs (8 atoms, 7×7×7 k-mesh): from 5 s (bands at 320 k-points) to 16 s (bands at 1,954 k-points) on 16 vCPUs (AMD EPYC), summing to 85 s.", "BoltzTraP2, band interpolation and Boltzmann transport, 5 runs (8 atoms, 4 bands): from 4 s (35 irreducible k-points) to 25 s (1,513 irreducible k-points) on 4 vCPUs (AMD EPYC), summing to 44 s.", "BoltzTraP2, band interpolation and Boltzmann transport (8 atoms, 4 bands, 3,907 irreducible k-points): 1.9 min on 32 vCPUs (AMD EPYC).", "Together these used 87 vCPU-minutes."]}}